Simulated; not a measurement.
{"formula": "LaScPd5Si2", "space_group": "P4/mmm", "property": "Bader charges", "method": {"name": "r²SCAN, with Bader's analysis of the density", "program": "our DFT code", "known_error": "In our tests on over 100 crystals, our DFT code's and VASP's mean charges of an element differed by 0.01 e in the median, and by about 0.3 e at most, in perchlorates, where our DFT code's match a calculation with all the electrons."}, "notes": ["Sites are numbered by element in the order of the structure's list, and are given only where an element's atoms differ by 0.05 e or more.", "A Bader charge is not an oxidation state: in a salt it's usually smaller, and in an alloy it also counts how the atoms share the space.", "Our own script averages the atoms' charges, and gives any maximum of the density on a bond between two like atoms of a non-metal or metalloid to those atoms.", "Electrons between the atoms, as in an electride, count as an atom's unless the density has a maximum there."], "structure": {"cell": {"a": 4.145, "c": 9.046}, "sites": [["La", "1a", 0, 0, 0], ["Sc", "1b", 0, 0, 0.5], ["Pd", "1c", 0.5, 0.5, 0], ["Pd", "4i", 0, 0.5, 0.2424], ["Si", "2h", 0.5, 0.5, 0.3743]], "relaxed_in": "r²SCAN", "starting_structure": "a calculated one from the Alexandria database"}, "values": {"mean_charges_e": {"La": 1.47, "Sc": 1.71, "Pd": -0.74, "Si": 0.26}, "charges_of_unlike_sites_e": {"Pd1": -0.56, "Pd2": -0.78}, "mean_basin_volumes_Å3": {"La": 18.3, "Sc": 11.9, "Pd": 19.2, "Si": 14.6}}, "ground_state": {"method": "r²SCAN", "program": "our DFT code", "energy_above_hull_meV_per_atom": 96, "magnetic_order": "none"}, "run_times": {"this_property": ["Our DFT code, r²SCAN single point with Bader charges (9 atoms, 576 k-points): 24 s on 4 vCPUs (AMD EPYC)."]}}